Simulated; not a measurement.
{"defect": "a vacancy of O", "passivant": "2 H", "place": "0.7 Å into the amorphous SiO₂ from interface 1, the Ga face, (0001), of GaN under SiO₂", "stack": "SiO₂ on the polar faces of GaN", "series": ["the passivants of one O vacancy (at O153, a vacancy of O) in a stack of SiO₂ on the polar faces of GaN, by the passivant", "2 H at the O vacancy of amorphous SiO₂ in a stack of SiO₂ on the polar faces of GaN, by its depth at interface 1, the Ga face, (0001), of GaN under SiO₂"], "model": "The clean cell has 266 atoms and is 11.5 × 11.5 Å in the plane. It repeats 12 Å of GaN and 13 Å of amorphous SiO₂, with no vacuum. In the plane the GaN has r²SCAN's lattice constant (a = 3.184 Å). The film is one small, fully bonded network of about 2.3 g/cm³, which stands in for the glass. Interface 1 has 12 Ga–O bonds to the film. Interface 2 has seven N–Si and four N–Ga bonds to the film, with four Ga atoms in the film beside it. Both faces' bonding was chosen by counting electrons, to fill every bond and to offset the crystal's polarisation. The cell has one threefold Ga atom and three threefold O atoms. The cell is one of 48 networks that were annealed by switching bonds under a model of springs, with six H atoms on chosen sorts of site. The learned potential PET-MAD relaxed the lowest, and r²SCAN chose among eight for a low energy, a clean gap, a small field in the channel and a usual density. The cell was aged until 47 anneals and pushes with PET-MAD proposed nothing that r²SCAN put 0.01 eV lower. r²SCAN then relaxed its atoms and its period. A real interface has many local structures, and this is only one.", "method": "Plane-wave PAW DFT in our DFT code, with waves that fade out about a cutoff of 510 eV and end at 561, the one k-point (¼, ¼, ¼) and 0.01 eV of Gaussian smearing. The meta-GGA r²SCAN and the screened hybrid HSE06 each relaxed all the atoms, at a fixed lattice. The learned potential PET-MAD, which knows no charge, relaxed 58 starts of the bare defect and 60 with the passivant, and proposed their forms. Rough neutral single points, and then the relaxed states' orbitals, suggested which charges could be stable with the Fermi level between about -1.0 and 4.8 eV on HSE06's scale below. No charge past ±4 was tried, nor past ±2 in a cell that differs from the clean one only by an O atom or an added H. r²SCAN relaxed the likeliest forms, and any that were built by rule, with the charge +2, +1, 0, −1 or −2 when bare and +4, +3, +2, +1, 0 or −1 with the passivant. In each charge that the bare defect or the passivated one held, it also relaxed any new form among the lowest two that another learned potential found from those forms and 32 or more distortions. For the bare and the passivated defect that search had two rounds, whose starts and forms are counted together, repeats included. The second had more and other distortions, and handed up to twice as many forms to r²SCAN. HSE06 relaxed the lowest of them, and further starts. Each charge's lowest state was then solved again with a free spin and a search for lower electronic states. A charge counts only if it stays at the defect, and its periodic images are removed by this study's own solution of Komsa and Pasquarello's model for layered dielectrics. The single points are only of the charges that HSE06 holds. So small a cell can't show a shallow level. A layer's band edges are calculated apart, in the same functional on a k-mesh, and lined up by the potential at its inner atoms. They are the bulk material's, and lack a thin layer's confinement, though a monolayer's are those of the lone sheet. A crystal's have r²SCAN's shift from spin–orbit coupling, which nothing else has, and a glass's lie in the tails of its bands. No energy has vibrations or temperature.", "known_errors": "Against 10 measured activation energies of H₂'s reaction with dangling bonds and of the H's loss, with zero-point terms, HSE06 was 0.35 eV off on average (16% of their size). That missed our marks, but beat predicting no change between like cases. The others' mean misses were: HISS 0.36 eV (17%), r²SCAN 0.39 eV (18%). At the Si and Ge of a channel, its barriers counted from H₂ in the gas were on average 0.33 eV too low (21%), and its energies to free an H atom 0.48 eV too high (18%). Some of the measured barriers count from H₂ dissolved in the oxide, which could move that first error by 0.1 eV (6%) either way. Those are all in Si, SiGe, SiC or SiO₂, and no other material's, passivant's or step's energy was checked. r²SCAN's anharmonic X–H stretches were on average 2.6% from 12 measured ones, some of them on free surfaces. That failed our check, as it did no better between like cases than predicting no change. Against 10 measured levels of dangling bonds at Si and SiC under SiO₂, HSE06 was 0.58 eV off on average (28% of the gap). That failed our check, as it did no better between like cases than predicting no change. On Si its +1/0 levels were on average 0.31 eV too low (28%), and its 0/−1 levels 0.13 eV too high (12%). On SiC those of a C adatom over a second-layer C, which may not be the measured centre, were 2.01 eV too high (62%). On the hollow site, which was tried afterwards, its +1/0 level was 0.43 eV too low (13%), and its 0/−1 level 0.92 eV too high (28%). Against 46 measured levels of main-group defects in bulk crystals, placed in the middle of such stacks' channels, HSE06 gave a value for 43, and was 0.13 eV off on average (7% of the gap). That missed our marks, but beat predicting no change between like cases. Against 24 measured levels of transition metals placed likewise, HSE06 was 0.18 eV off on average (13% of the gap). That passed our check. Against 9 measured levels in insulators, which are less surely assigned, HSE06 gave a value for 7, and was 0.54 eV off on average (8% of the insulator's calculated gap), mostly too low. That missed our marks, but beat predicting no change between like cases. Against 36 measured valence offsets at insulators, HSE06 was 0.73 eV off on average (36% of their size), mostly too low. That missed our marks, but beat predicting no change between like cases. HSE06's isotropic hyperfine couplings were a median of 22% from 9 measured ones. That missed our marks, but beat predicting no change between like cases. This stack's HSE06 barrier for holes from GaN into amorphous SiO₂, at its (0001) face, is 1.16 eV (53%) under the median of 4 laboratories' measurements, which span 1.4 eV. This stack's HSE06 barrier for holes from GaN into amorphous SiO₂, at its (000-1) face, is 1.60 eV (60%) under the median of 2 laboratories' measurements, which span 1.1 eV. This stack's HSE06 barrier for electrons from GaN into amorphous SiO₂, at its (0001) face, is 0.31 eV (11%) over one laboratory's measurement. This stack's HSE06 barrier for electrons from GaN into amorphous SiO₂, at its (000-1) face, is 1.10 eV (52%) over one laboratory's measurement. A 4×4 k-mesh moved r²SCAN's formation energies of seven defects by up to 0.03 eV (about 1%) in a stack on Si that is 12 Å wide, and a Si vacancy's by 0.18 eV (about 5%) in one of 11 Å. The search for forms had one round unless the method says two, and it can miss a lower one, above all in a glass. After one round, a harder search put some charge over 0.1 eV lower in r²SCAN in 18 of 70 random defects, by 0.55 eV on average (19% of those formation energies) and up to 1.3. After two, a third round did so in 8 of 50 others, by 0.47 eV on average (23% of those formation energies) and up to 1.0. A state with fewer than two unpaired electrons had our DFT code's light search for lower electronic states, and its standard one lowered none of 180 such states. In 139 defects, VASP's r²SCAN levels on the same structures differed by 0.02 eV on average (0.8% of the first layer's HSE06 gap). In 73 cases drawn at random, a wider search from another seed found a passivated form over 0.1 eV lower in r²SCAN for 21, by up to 3.44 eV (74% of its binding energy). In 69 cases, VASP's r²SCAN binding energy on the same structures differed by 0.03 eV on average (0.5%).", "notes": ["In HSE06's charge +4 the passivant has left the vacancy's neighbours, and bonds only to O247 and O154. That charge's energies and levels are those of the open vacancy with the passivant beside it.", "In HSE06's charge +3 the passivant has left the vacancy's neighbours, and bonds only to O247 and O154. That charge's energies and levels are those of the open vacancy with the passivant beside it.", "The lone interstitial: In HSE06's charge +1 it brings the new bond O158–H267.", "At a level outside the gap of GaN, one of the two charges would in time give its carrier to those bands. It stays at the defect here, since this thin cell's gap is wider or its own atoms hold it.", "Bare: In HSE06 these atoms have left their sites in the clean stack, by up to 2.9 Å: in charge −2, O243. The energies and levels of such a charge include that rearrangement.", "Bare: The defect may have further levels in its own layer's wider gap, since a charge whose orbital lies in the bands of GaN can't be kept on it here.", "With the passivant: The defect may have further levels in its own layer's wider gap, since a charge whose orbital lies in the bands of GaN can't be kept on it here."], "conventions": "Edges, levels and orbitals count from each functional's own valence edge of GaN, where that layer comes nearest to the bare defect, though a lone interstitial inside that layer counts from the edge at its own place. A built-in field makes that edge vary with depth, which moves any energy that changes the charge. A binding energy is what it takes to remove the passivant, and a reaction energy is negative where passivation gives energy off. An energy at an edge or at mid-gap has the Fermi level there in GaN, and each defect in its lowest held charge. Atoms keep their numbers in the clean stack, added ones follow those, and z runs across the layers. Each near atom is at its periodic image nearest the defect, so a bond may cross the cell's edge. An IAO charge is an atom's charge in our DFT code's intrinsic atomic orbitals.", "band_edges_eV": {"HSE06": {"GaN": {"valence": 0.0, "conduction": 3.21}, "amorphous SiO₂": {"valence": -1.04, "conduction": 6.43}}, "HISS": {"GaN": {"valence": 0.0, "conduction": 4.06}, "amorphous SiO₂": {"valence": -1.33, "conduction": 7.21}}, "TASK": {"GaN": {"valence": 0.0, "conduction": 3.11}, "amorphous SiO₂": {"valence": -0.92, "conduction": 7.58}}, "r²SCAN": {"GaN": {"valence": 0.0, "conduction": 2.36}, "amorphous SiO₂": {"valence": -0.76, "conduction": 5.6}}, "G₀W₀ from HSE06, in the bulk crystal, on HSE06's scale, with no like correction to the defect's levels": {"known_error": "G₀W₀'s edges aren't shown to be better than the hybrids'. It has no vertex terms or vibrations, its gap of Si is 1.41 eV, or 26% over the 1.12 measured at room temperature, and a start from r²SCAN made seven crystals' gaps 6 to 15% narrower.", "GaN": {"valence": -0.8, "conduction": 3.11}}}, "binding_energy_eV": {"against 2 free H atoms": {"with both in charge +2": {"HSE06": 6.04, "HISS": 6.14, "r²SCAN": 6.13}, "with both in charge +1": {"HSE06": 5.6, "HISS": 5.73, "r²SCAN": 5.71}, "with both in charge 0": {"HSE06": 5.81, "HISS": 6.0, "r²SCAN": 6.04}, "at the valence edge": {"HSE06": 7.13, "HISS": 7.91, "r²SCAN": 6.13}, "at mid-gap": {"HSE06": 6.04, "HISS": 6.14, "r²SCAN": 6.12}, "at the conduction edge": {"HSE06": 5.81, "HISS": 5.82, "r²SCAN": 6.04}}, "against 2 separate atoms of interstitial H, as found at one place 3.9 Å into the amorphous SiO₂": {"at the valence edge, where HSE06 gives that the charge +1": {"HSE06": -3.19, "r²SCAN": -3.11}, "at mid-gap, where HSE06 gives that the charge +1": {"HSE06": -1.08, "r²SCAN": -0.76}, "at the conduction edge, where HSE06 gives that the charge +1": {"HSE06": 1.9, "r²SCAN": 1.53}}}, "reaction_energy_at_mid-gap_eV": {"exchanging atoms with H₂ molecules": {"HSE06": -1.51, "HISS": -1.62, "r²SCAN": -1.45}}, "effect on the gap of GaN": {"bare, it has a deep level in the gap; with the passivant, it has a deep level in the gap, but in charge +4 the passivant has left the vacancy": ["HSE06", "HISS"], "bare, it has a deep level in the gap; with the passivant, it has a deep level in the gap": ["TASK", "r²SCAN"]}, "lowest_held_charges_as_the_Fermi_level_rises_through_that_gap": {"bare": {"HSE06": ["+2", "0"], "HISS": ["+2", "0", "−1"], "TASK": ["+2", "0", "−1"], "r²SCAN": ["+2", "0"]}, "passivated": {"HSE06": ["+4", "+2", "0"], "HISS": ["+4", "+2", "0"], "TASK": ["+2", "0"], "r²SCAN": ["+2", "0"]}}, "charge_transition_levels_eV": {"bare": {"+2/+1, which are never the lowest together in HSE06": {"HSE06": 2.02, "HISS": 2.51, "TASK": 1.56, "r²SCAN": 1.37}, "+2/0": {"HSE06": 1.76, "HISS": 2.23, "TASK": 1.3, "r²SCAN": 1.18}, "+1/0, which are never the lowest together in HSE06": {"HSE06": 1.5, "HISS": 1.96, "TASK": 1.03, "r²SCAN": 0.98}, "0/−1": {"HSE06": 3.36, "HISS": 3.87, "TASK": 2.76, "r²SCAN": 2.66}, "−1/−2": {"HSE06": 3.87, "HISS": 4.37, "TASK": 3.6, "r²SCAN": 3.31}}, "passivated": {"+4/+3, which are never the lowest together in HSE06": {"HSE06": 1.9, "HISS": 2.31, "TASK": 1.32, "r²SCAN": 1.25}, "+4/+2": {"HSE06": 0.55, "HISS": 0.88, "TASK": -0.27, "r²SCAN": -0.04}, "+3/+2, which are never the lowest together in HSE06": {"HSE06": -0.8, "HISS": -0.54, "TASK": -1.86, "r²SCAN": -1.34}, "+2/+1, which are never the lowest together in HSE06": {"HSE06": 2.46, "HISS": 2.92, "TASK": 1.85, "r²SCAN": 1.79}, "+2/0": {"HSE06": 1.88, "HISS": 2.3, "TASK": 1.1, "r²SCAN": 1.22}, "+1/0, which are never the lowest together in HSE06": {"HSE06": 1.29, "HISS": 1.68, "TASK": 0.35, "r²SCAN": 0.65}}}, "agreement_of_the_functionals": {"spread_of_the_binding_energy_at_mid-gap": "0.10 eV, or 2% of HSE06's binding energy", "all_give_the_reaction_with_the_elements_one_sign": true}, "bare_at_mid-gap_in_HSE06": [{"charge": "+2", "net_spin_moment_mu_B": 0, "atoms": [{"atom": "Si185", "bonds_angstrom": {"O238": 1.542, "O228": 1.568, "O243": 1.57}, "bond_angles_degrees": [117.0, 119.6, 121.8], "iao_charge": 1.84, "iao_charge_in_the_clean_stack": 1.78}, {"atom": "Ga150", "bonds_angstrom": {"N134": 1.866, "N135": 1.879, "N129": 1.894}, "bond_angles_degrees": [114.9, 119.3, 120.8], "iao_charge": 0.94, "iao_charge_in_the_clean_stack": 0.95}, {"atom": "Ga136", "bonds_angstrom": {"N122": 1.868, "N121": 1.886, "N129": 1.892}, "bond_angles_degrees": [116.6, 117.2, 122.1], "iao_charge": 0.96, "iao_charge_in_the_clean_stack": 0.96}], "distances_across_the_defect_angstrom": {"Ga150–Ga136": 3.26, "Si185–Ga150": 3.88, "Si185–Ga136": 4.38}, "largest_move_of_a_host_atom_angstrom": {"within 5 Å": 0.76, "beyond": 0.15}, "localised_orbitals": [{"eV": 2.89, "spin": "both", "filling": 0.0, "share_on_the_near_atoms": 0.46, "largest_shares": {"Ga150": 0.09, "Ga136": 0.09, "N129": 0.05, "N135": 0.04}}, {"eV": 3.55, "spin": "both", "filling": 0.0, "share_on_the_near_atoms": 0.48, "largest_shares": {"Ga136": 0.11, "Ga150": 0.1, "Ga144": 0.06, "N129": 0.05}}, {"eV": 3.75, "spin": "both", "filling": 0.0, "share_on_the_near_atoms": 0.54, "largest_shares": {"Ga150": 0.16, "Ga136": 0.15, "Ga144": 0.1, "N129": 0.04}}], "included_correction_for_periodic_images_eV": 0.52}], "passivated_in_HSE06": [{"charge": "+4", "net_spin_moment_mu_B": 0, "atoms": [{"atom": "H267", "bonds_angstrom": {"O247": 1.005}, "iao_charge": 0.39}, {"atom": "H268", "bonds_angstrom": {"O154": 0.968}, "iao_charge": 0.44}, {"atom": "Si185", "bonds_angstrom": {"O243": 1.591, "O238": 1.608, "O228": 1.611, "O214": 1.897}, "bond_angles_degrees": [99.0, 105.4, 108.3, 110.3, 113.8, 119.0], "iao_charge": 1.79, "iao_charge_in_the_clean_stack": 1.78}, {"atom": "Ga150", "bonds_angstrom": {"N134": 1.86, "N135": 1.888, "N129": 1.891}, "bond_angles_degrees": [114.9, 119.4, 120.6], "iao_charge": 0.95, "iao_charge_in_the_clean_stack": 0.95}, {"atom": "Ga136", "bonds_angstrom": {"N122": 1.868, "N121": 1.891, "N129": 1.891}, "bond_angles_degrees": [117.3, 118.0, 121.1], "iao_charge": 0.97, "iao_charge_in_the_clean_stack": 0.96}], "distances_across_the_defect_angstrom": {"Ga150–Ga136": 3.26, "Si185–Ga150": 4.41, "Si185–Ga136": 4.83}, "new_bonds_angstrom": {"O154–H268": 0.97, "Si185–O214": 1.9, "O247–H267": 1.01}, "largest_move_of_a_host_atom_angstrom": {"within 5 Å": 1.53, "beyond": 0.35}, "included_correction_for_periodic_images_eV": 2.19}, {"charge": "+3", "net_spin_moment_mu_B": 1, "atoms": [{"atom": "H267", "bonds_angstrom": {"O247": 1.004}, "iao_charge": 0.39}, {"atom": "H268", "bonds_angstrom": {"O154": 0.969}, "iao_charge": 0.43}, {"atom": "Si185", "bonds_angstrom": {"O243": 1.585, "O238": 1.603, "O228": 1.609, "O214": 1.959}, "bond_angles_degrees": [97.3, 104.5, 109.8, 110.8, 116.1, 116.6], "iao_charge": 1.79, "iao_charge_in_the_clean_stack": 1.78}, {"atom": "Ga150", "bonds_angstrom": {"N134": 1.973, "N129": 1.998, "N135": 2.003}, "bond_angles_degrees": [104.1, 107.7, 109.8], "iao_charge": 0.59, "iao_charge_in_the_clean_stack": 0.95}, {"atom": "Ga136", "bonds_angstrom": {"N122": 1.875, "N129": 1.877, "N121": 1.899}, "bond_angles_degrees": [117.2, 118.8, 119.8], "iao_charge": 0.96, "iao_charge_in_the_clean_stack": 0.96}], "distances_across_the_defect_angstrom": {"Ga150–Ga136": 3.25, "Si185–Ga150": 4.01, "Si185–Ga136": 4.82}, "new_bonds_angstrom": {"O154–H268": 0.97, "Si185–O214": 1.96, "O247–H267": 1.0}, "largest_move_of_a_host_atom_angstrom": {"within 5 Å": 1.49, "beyond": 0.36}, "hirshfeld_spins": {"Ga150": 0.5, "N129": 0.08, "N135": 0.08}, "hyperfine_couplings_MHz": [{"atom": "Ga150", "isotope": "Ga-69", "isotropic": 2995.1, "principal_values": [2900.6, 2902.3, 3182.4]}, {"atom": "N135", "isotope": "N-14", "isotropic": 47.1, "principal_values": [43.3, 43.5, 54.4]}, {"atom": "N129", "isotope": "N-14", "isotropic": 46.2, "principal_values": [42.4, 42.6, 53.7]}, {"atom": "N134", "isotope": "N-14", "isotropic": 24.0, "principal_values": [21.1, 21.2, 29.8]}], "localised_orbitals": [{"eV": 0.88, "spin": "up", "filling": 1.0, "share_on_the_near_atoms": 0.63, "largest_shares": {"Ga150": 0.46, "N129": 0.09, "N135": 0.09}}, {"eV": 2.52, "spin": "down", "filling": 0.0, "share_on_the_near_atoms": 0.4, "largest_shares": {"Ga150": 0.17, "N129": 0.06, "N135": 0.05, "Ga136": 0.05}}, {"eV": 3.2, "spin": "down", "filling": 0.0, "share_on_the_near_atoms": 0.35, "largest_shares": {"Ga150": 0.18, "Ga136": 0.06, "Ga144": 0.05, "N129": 0.04}}], "included_correction_for_periodic_images_eV": 1.36}, {"charge": "+2", "net_spin_moment_mu_B": 0, "atoms": [{"atom": "H267", "bonds_angstrom": {"O261": 0.974}, "iao_charge": 0.4}, {"atom": "H268", "bonds_angstrom": {"Si185": 1.573, "Ga150": 1.934}, "bond_angles_degrees": [124.5], "iao_charge": -0.21}, {"atom": "Si185", "bonds_angstrom": {"H268": 1.573, "O238": 1.585, "O228": 1.599, "O243": 1.612}, "bond_angles_degrees": [97.5, 105.6, 108.8, 112.1, 114.3, 116.8], "iao_charge": 1.67, "iao_charge_in_the_clean_stack": 1.78}, {"atom": "Ga150", "bonds_angstrom": {"N135": 1.904, "N129": 1.911, "N134": 1.916, "H268": 1.934}, "bond_angles_degrees": [88.4, 100.3, 110.4, 113.4, 118.2, 124.4], "iao_charge": 0.88, "iao_charge_in_the_clean_stack": 0.95}, {"atom": "Ga136", "bonds_angstrom": {"N122": 1.869, "N129": 1.882, "N121": 1.892}, "bond_angles_degrees": [116.3, 117.1, 122.4], "iao_charge": 0.96, "iao_charge_in_the_clean_stack": 0.96}], "distances_across_the_defect_angstrom": {"Si185–Ga150": 3.11, "Ga150–Ga136": 3.19, "Si185–Ga136": 4.0}, "new_bonds_angstrom": {"Ga150–H268": 1.93, "Si185–H268": 1.57, "O261–H267": 0.97}, "largest_move_of_a_host_atom_angstrom": {"within 5 Å": 0.4, "beyond": 0.13}, "localised_orbitals": [{"eV": 3.54, "spin": "both", "filling": 0.0, "share_on_the_near_atoms": 0.56, "largest_shares": {"Ga136": 0.23, "H268": 0.09, "Ga150": 0.09, "N121": 0.05}}], "included_correction_for_periodic_images_eV": 0.52, "near_atoms_angstrom": {"H268": [-0.64, -0.76, 0.08], "Si185": [-1.51, 0.14, 1.03], "O228": [-0.53, 0.93, 2.03], "Ga136": [0.98, 1.06, -1.96], "Ga150": [-1.17, -1.28, -1.71], "N129": [-0.79, 0.5, -2.29], "O238": [-2.31, 1.13, 0.08], "O243": [-2.41, -1.03, 1.68], "N121": [2.33, -0.26, -2.05], "Ga142": [1.92, -2.11, -1.43], "O154": [2.14, -2.38, 0.34], "Ga145": [-2.17, 1.75, -1.63], "N135": [0.12, -2.64, -2.06], "Si189": [-0.25, 2.47, 2.55], "O226": [1.31, 2.77, 2.32], "N122": [1.33, 2.88, -2.22], "O242": [-0.99, 3.49, 1.55], "N134": [-2.95, -1.78, -2.21], "Si204": [-3.7, -1.91, 1.21], "H156": [3.12, 3.24, -0.04], "O261": [-4.48, -0.84, 0.13], "H267": [-4.95, -0.11, 0.57]}}, {"charge": "+1", "net_spin_moment_mu_B": 1, "atoms": [{"atom": "H267", "bonds_angstrom": {"O261": 0.974}, "iao_charge": 0.4}, {"atom": "H268", "bonds_angstrom": {"Si185": 1.562}, "iao_charge": -0.2}, {"atom": "Si185", "bonds_angstrom": {"H268": 1.562, "O238": 1.586, "O228": 1.603, "O243": 1.621}, "bond_angles_degrees": [97.1, 107.0, 111.3, 112.5, 113.3, 114.3], "iao_charge": 1.65, "iao_charge_in_the_clean_stack": 1.78}, {"atom": "Ga150", "bonds_angstrom": {"N129": 1.892, "N135": 1.911, "N134": 1.926}, "bond_angles_degrees": [111.7, 112.5, 118.8], "iao_charge": 0.86, "iao_charge_in_the_clean_stack": 0.95}, {"atom": "Ga136", "bonds_angstrom": {"N122": 1.974, "N129": 2.001, "N121": 2.018}, "bond_angles_degrees": [105.5, 105.9, 110.9], "iao_charge": 0.58, "iao_charge_in_the_clean_stack": 0.96}], "distances_across_the_defect_angstrom": {"Si185–Ga150": 3.12, "Ga150–Ga136": 3.17, "Si185–Ga136": 3.62}, "new_bonds_angstrom": {"Si185–H268": 1.56, "O261–H267": 0.97}, "largest_move_of_a_host_atom_angstrom": {"within 5 Å": 0.36, "beyond": 0.11}, "hirshfeld_spins": {"Ga136": 0.52}, "hyperfine_couplings_MHz": [{"atom": "Ga136", "isotope": "Ga-69", "isotropic": 3076.3, "principal_values": [2976.6, 2977.5, 3274.9]}, {"atom": "N121", "isotope": "N-14", "isotropic": 40.5, "principal_values": [37.1, 37.2, 47.1]}, {"atom": "N122", "isotope": "N-14", "isotropic": 34.5, "principal_values": [30.8, 30.9, 41.7]}, {"atom": "N129", "isotope": "N-14", "isotropic": 26.5, "principal_values": [23.4, 23.5, 32.7]}], "localised_orbitals": [{"eV": 1.63, "spin": "up", "filling": 1.0, "share_on_the_near_atoms": 0.67, "largest_shares": {"Ga136": 0.49, "N122": 0.09, "N121": 0.09}}, {"eV": 3.82, "spin": "down", "filling": 0.0, "share_on_the_near_atoms": 0.48, "largest_shares": {"Ga136": 0.23, "H268": 0.06, "Ga144": 0.06, "Ga150": 0.06}}, {"eV": 4.64, "spin": "up", "filling": 0.0, "share_on_the_near_atoms": 0.34, "largest_shares": {"Ga150": 0.11, "Ga149": 0.09, "H268": 0.07, "N135": 0.04}}, {"eV": 4.72, "spin": "down", "filling": 0.0, "share_on_the_near_atoms": 0.35, "largest_shares": {"Ga150": 0.1, "Ga149": 0.09, "H268": 0.07, "Ga136": 0.04}}], "included_correction_for_periodic_images_eV": 0.16}, {"charge": "0", "net_spin_moment_mu_B": 0, "atoms": [{"atom": "H267", "bonds_angstrom": {"Si185": 1.589, "Ga150": 1.872}, "bond_angles_degrees": [126.3], "iao_charge": -0.2}, {"atom": "H268", "bonds_angstrom": {"Ga136": 1.548}, "iao_charge": -0.12}, {"atom": "Si185", "bonds_angstrom": {"O238": 1.583, "H267": 1.589, "O243": 1.603, "O228": 1.608}, "bond_angles_degrees": [96.2, 105.4, 111.3, 111.7, 114.5, 116.2], "iao_charge": 1.68, "iao_charge_in_the_clean_stack": 1.78}, {"atom": "Ga150", "bonds_angstrom": {"H267": 1.872, "N129": 1.905, "N134": 1.923, "N135": 1.926}, "bond_angles_degrees": [91.0, 101.7, 111.3, 111.8, 117.1, 122.7], "iao_charge": 0.86, "iao_charge_in_the_clean_stack": 0.95}, {"atom": "Ga136", "bonds_angstrom": {"H268": 1.548, "N122": 1.965, "N129": 1.98, "N121": 2.0}, "bond_angles_degrees": [106.0, 106.5, 109.3, 111.3, 111.4, 112.3], "iao_charge": 0.65, "iao_charge_in_the_clean_stack": 0.96}], "distances_across_the_defect_angstrom": {"Si185–Ga150": 3.09, "Ga150–Ga136": 3.17, "Si185–Ga136": 3.71}, "new_bonds_angstrom": {"Ga136–H268": 1.55, "Ga150–H267": 1.87, "Si185–H267": 1.59}, "largest_move_of_a_host_atom_angstrom": {"within 5 Å": 0.4, "beyond": 0.18}, "localised_orbitals": [{"eV": 5.12, "spin": "both", "filling": 0.0, "share_on_the_near_atoms": 0.5, "largest_shares": {"Ga150": 0.15, "H267": 0.11, "Ga149": 0.06, "Si185": 0.05}}], "included_correction_for_periodic_images_eV": 0.0}], "hydrogen's_vibrations_in_r²SCAN": {"charge": "+2", "stretches_with_only_that_bond's_atoms_moving_per_cm": [{"bond": "O261–H267", "length_angstrom": 0.977, "with_H": {"harmonic": 3514, "anharmonic_fundamental": 3289}, "with_D": {"harmonic": 2558, "anharmonic_fundamental": 2439}}], "harmonic_modes_of_its_H_with_all_other_atoms_held_per_cm": [563, 817, 1004, 1010, 1728, 3417], "their_zero_point_energy_eV": {"H": 0.529, "D": 0.374}}, "higher_forms_with_the_passivant": {"charge +4": {"r²SCAN": [{"eV_higher": 0.48, "net_spin_moment_mu_B": 0, "new_bonds_angstrom": {"O154–H267": 0.97, "Si185–O214": 1.91, "O211–H268": 1.03}}, {"eV_higher": 1.58, "net_spin_moment_mu_B": 0, "new_bonds_angstrom": {"Si185–O214": 1.81, "O211–H267": 1.01, "O228–H268": 0.97}, "broken_bonds_angstrom": {"Ga149–O152": 3.4}}, {"eV_higher": 1.67, "net_spin_moment_mu_B": 0, "new_bonds_angstrom": {"N129–H268": 1.03, "Si185–O214": 1.8, "O228–H267": 0.98}, "broken_bonds_angstrom": {"Ga114–N129": 3.37}}]}, "charge +2": {"HSE06": [{"eV_higher": 0.1, "net_spin_moment_mu_B": 0, "new_bonds_angstrom": {"Ga150–H268": 1.85, "O151–H267": 1.06, "Si185–H268": 1.6}, "broken_bonds_angstrom": {"Ga140–O151": 2.94}}], "r²SCAN": [{"eV_higher": 0.13, "net_spin_moment_mu_B": 0, "new_bonds_angstrom": {"Ga150–H268": 1.83, "O151–H267": 1.09, "Si185–H268": 1.6, "O261–H267": 1.36}, "broken_bonds_angstrom": {"Ga140–O151": 2.88}}, {"eV_higher": 0.29, "net_spin_moment_mu_B": 0, "new_bonds_angstrom": {"Si185–H268": 1.49, "O238–H267": 0.99}}, {"eV_higher": 0.57, "net_spin_moment_mu_B": 0, "new_bonds_angstrom": {"Ga150–Si185": 2.49, "O154–H268": 0.97, "O247–H267": 0.98}, "broken_bonds_angstrom": {"Ga149–O152": 3.08}}, {"eV_higher": 1.28, "net_spin_moment_mu_B": 0, "new_bonds_angstrom": {"N129–H267": 1.01, "Ga145–O247": 2.03, "Ga150–H268": 1.85, "Si185–H268": 1.59}, "broken_bonds_angstrom": {"N129–Ga145": 3.16}}, {"eV_higher": 1.43, "net_spin_moment_mu_B": 0, "new_bonds_angstrom": {"H267–H268": 0.75}}, {"eV_higher": 1.5, "net_spin_moment_mu_B": 0, "new_bonds_angstrom": {"Ga150–Si185": 2.48, "O154–H267": 0.97, "O228–H268": 0.98}}, {"eV_higher": 1.66, "net_spin_moment_mu_B": 0, "new_bonds_angstrom": {"N129–H267": 1.01, "Ga150–Si185": 2.51, "Ga150–O241": 2.27, "O211–H268": 1.03}, "broken_bonds_angstrom": {"N129–Ga150": 2.94}}, {"eV_higher": 2.26, "net_spin_moment_mu_B": 0, "new_bonds_angstrom": {"N129–H268": 1.01, "Ga150–Si185": 2.48, "Ga150–O241": 2.22, "O228–H267": 0.98}, "broken_bonds_angstrom": {"N129–Ga150": 2.96}}]}, "charge +1": {"HSE06": [{"eV_higher": 0.08, "net_spin_moment_mu_B": 1, "new_bonds_angstrom": {"Si185–H268": 1.53, "O261–H267": 1.0}}], "r²SCAN": [{"eV_higher": 0.09, "net_spin_moment_mu_B": 1, "new_bonds_angstrom": {"Si185–H268": 1.54, "O261–H267": 0.99}}, {"eV_higher": 0.24, "net_spin_moment_mu_B": 1, "new_bonds_angstrom": {"Si185–H268": 1.5, "O238–H267": 0.99}}, {"eV_higher": 0.64, "net_spin_moment_mu_B": 1, "new_bonds_angstrom": {"Ga150–Si185": 2.5, "O154–H268": 0.97, "O238–H267": 0.99}, "broken_bonds_angstrom": {"Ga149–O152": 3.15}}, {"eV_higher": 1.48, "net_spin_moment_mu_B": 1, "new_bonds_angstrom": {"Ga150–Si185": 2.47, "O154–H267": 0.97, "O228–H268": 0.98}, "broken_bonds_angstrom": {"Ga149–O152": 3.2}}, {"eV_higher": 1.64, "net_spin_moment_mu_B": 1, "new_bonds_angstrom": {"N129–H267": 1.01, "Ga150–Si185": 2.52, "O243–H268": 1.03}, "broken_bonds_angstrom": {"N129–Ga150": 2.88}}, {"eV_higher": 1.95, "net_spin_moment_mu_B": 1, "new_bonds_angstrom": {"N129–H268": 1.01, "Ga136–H156": 1.83, "Ga150–Si185": 2.45, "O228–H267": 0.98}, "broken_bonds_angstrom": {"N129–Ga136": 3.03, "Ga149–O152": 3.35}}]}, "charge 0": {"r²SCAN": [{"eV_higher": 0.49, "net_spin_moment_mu_B": 0, "new_bonds_angstrom": {"Ga136–H267": 1.54, "Si185–H268": 1.45}}, {"eV_higher": 1.03, "net_spin_moment_mu_B": 0, "new_bonds_angstrom": {"Ga150–H268": 1.51, "Si185–H267": 1.51}}, {"eV_higher": 1.77, "net_spin_moment_mu_B": 0, "new_bonds_angstrom": {"Ga150–H268": 1.89, "Si185–H268": 1.57, "O261–H267": 0.98}}, {"eV_higher": 1.88, "net_spin_moment_mu_B": 0, "new_bonds_angstrom": {"N129–H267": 1.02, "N135–H268": 1.02, "Ga136–Si185": 2.48, "Ga144–O241": 1.81, "Ga147–O243": 1.97, "Ga150–Si185": 2.63, "Ga150–O243": 2.08, "Ga150–O261": 1.99}, "broken_bonds_angstrom": {"N129–Ga150": 3.33, "N135–Ga150": 3.43, "Ga147–O241": 3.14, "Si185–O243": 4.61}}, {"eV_higher": 1.92, "net_spin_moment_mu_B": 0, "new_bonds_angstrom": {"Si185–H268": 1.51, "O238–H267": 0.99}}, {"eV_higher": 2.22, "net_spin_moment_mu_B": 0, "new_bonds_angstrom": {"Ga136–Si185": 2.43, "Ga144–O241": 1.8, "Ga147–O243": 1.83, "Ga150–Si185": 2.55, "O154–H268": 0.97, "O238–H267": 0.98}, "broken_bonds_angstrom": {"Ga147–O241": 3.28, "Ga149–O152": 3.14, "Si185–O243": 4.9}}, {"eV_higher": 2.79, "net_spin_moment_mu_B": 0, "new_bonds_angstrom": {"N129–H267": 1.01, "Ga145–O247": 2.05, "Ga150–H268": 1.83, "Si185–H268": 1.58}, "broken_bonds_angstrom": {"N129–Ga145": 3.07, "Ga149–O152": 3.05}}, {"eV_higher": 3.23, "net_spin_moment_mu_B": 0, "new_bonds_angstrom": {"Ga136–Si185": 2.42, "Ga144–O241": 1.8, "Ga147–O243": 1.83, "Ga150–Si185": 2.51, "O154–H267": 0.97, "O228–H268": 0.97}, "broken_bonds_angstrom": {"Ga147–O241": 3.31, "Ga149–O152": 3.2, "Si185–O243": 4.9}}, {"eV_higher": 3.5, "net_spin_moment_mu_B": 0, "new_bonds_angstrom": {"N129–H268": 1.02, "Ga136–Si185": 2.44, "Ga144–O241": 1.82, "Ga147–O243": 1.96, "Ga150–Si185": 2.57, "Ga150–O243": 2.12, "O228–H267": 0.98}, "broken_bonds_angstrom": {"N129–Ga150": 3.03, "Ga147–O241": 2.79, "Ga149–O152": 3.17, "Si185–O243": 4.18}}]}}, "charges_tried_and_not_held_with_the_passivant": {"HSE06": {"−1": "the charge or a change of bonds went elsewhere in the stack"}, "r²SCAN": {"−1": "the charge or a change of bonds went elsewhere in the stack"}}, "run_times": ["r²SCAN relaxation in our DFT code, 94 runs (265 to 267 atoms): 59 to 1,640 s each on 16 vCPUs (AMD EPYC, AMD EPYC 9R45, Intel Xeon, Intel Xeon 6975P-C, Intel Xeon Platinum 8488C).", "search of the defect's forms with the learned potential PET-MAD, 6 runs (265 to 267 atoms): 173 to 680 s each on 16 vCPUs (AMD EPYC, Intel Xeon).", "r²SCAN single point with a search for lower states in our DFT code, 13 runs (265 to 267 atoms): 171 to 679 s each on 16 vCPUs (AMD EPYC, Intel Xeon).", "r²SCAN rough single points on the proposed forms in our DFT code, 11 runs (265 to 267 atoms): 58 to 197 s each on 16 vCPUs (AMD EPYC, Intel Xeon).", "relaxations with a learned potential, and not DFT, 23 runs (265 to 267 atoms): 8 to 16 s each on one shared H100.", "HSE06 relaxation in our DFT code, 8 runs (265 to 267 atoms): 367 to 668 s each on 16 vCPUs (AMD EPYC, Intel Xeon).", "HSE06 single point with a search for lower states in our DFT code, 6 runs (265 to 267 atoms): 36 to 57 s each on one H200.", "HSE06 relaxation in our DFT code, 6 runs (265 atoms): 15 to 31 s each on one H200.", "HSE06 single point with a search for lower states in our DFT code, 5 runs (265 to 267 atoms): 967 to 2,597 s each on 32 vCPUs (AMD EPYC, Intel Xeon).", "HISS single point with a search for lower states in our DFT code, 6 runs (265 to 266 atoms): 51 to 100 s each on one H200.", "TASK single point with a search for lower states in our DFT code, 11 runs (265 to 267 atoms): 142 to 637 s each on 16 vCPUs (AMD EPYC, Intel Xeon).", "r²SCAN relaxation in our DFT code, 8 runs (267 atoms): 15 to 21 s each on one H100.", "r²SCAN single point with a search for lower states in our DFT code, 2 runs (267 atoms): 13 to 21 s each on one H100.", "HSE06 relaxation in our DFT code, 4 runs (267 atoms): 605 to 1,017 s each on 32 vCPUs (Intel Xeon).", "HSE06 relaxation in our DFT code (267 atoms): 37 s on one H100.", "HSE06 single point with a search for lower states in our DFT code, 3 runs (267 atoms): 39 to 81 s each on one H100.", "HISS single point with a search for lower states in our DFT code, 5 runs (267 atoms): 53 to 57 s each on one H100.", "r²SCAN displacements of hydrogen in our DFT code (267 atoms): 725 s on 16 vCPUs (AMD EPYC)."]}